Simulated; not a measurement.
{"formula": "V6Cr5Rh", "space_group": "Immm", "property": "magnetic ground state among collinear orders", "method": {"name": "r²SCAN", "program": "dft", "known_error": "On metals of V to Ni other than oxides and halides in our tests, it told rightly whether a magnet has a net moment or is an antiferromagnet in 82 of 96, made strong magnets' net moments 14% too large on average, and gave moments to 13 of 22 that have no magnetic order. Its competing phases and elements may have used any of our builds. Put on one zero, their energies agreed within 0.13 meV per atom in nine of ten, but about one magnetic run in fifty ended in another state."}, "notes": ["The moments are spins alone, and a site's is that within a sphere whose radius is about 0.4 of its atom's shortest bond.", "A label such as V1 counts that element's sites, in the structure's order.", "Moments that are too large can reverse the polarisation's sign, as they do in iron.", "r²SCAN puts the magnetic metals Cr, Fe and Co too low in energy beside many of their compounds, so one that has been made can seem unstable, most of all where that element is among its competing phases.", "In our tests r²SCAN made most magnetic metals' net moments too large, a few by over half. A weak moment can be several times too large, and even a large one may not be real."], "caution": "Some of these results are doubtful; see the notes after them.", "values": {"magnetic_order": "ferrimagnetic", "kind_of_order_is_decided_in_this_method": true, "net_moment_μB_per_formula_unit": 1.89, "magnetisation_T": 0.14, "site_moments_μB": {"V1": -1.01, "V2": -1.03, "Cr1": 1.62, "Cr2": 1.57, "Cr3": 1.69, "Rh": 0.21}, "spin_polarisation_at_fermi_level_percent": -61, "list_of_orders": [{"order": "the ground state's order (spins opposed in all of the Cr3–V2 pairs at 2.52 Å and all of the Cr2–V1 pairs at 2.52 Å)", "energy_meV_per_magnetic_atom": 0}, {"order": "spins opposed in none of the Cr3–V2 pairs at 2.52 Å and all of the Cr2–V1 pairs at 2.52 Å (0.4 to 0.8 μB on V and 0.8 to 1.2 μB on Cr)", "energy_meV_per_magnetic_atom": 35}, {"order": "no moments", "energy_meV_per_magnetic_atom": 42}]}, "structure": {"cell": {"a": 4.181, "b": 5.914, "c": 12.458}, "sites": [["V", "4g", 0, 0.2423, 0], ["V", "8l", 0, 0.2534, 0.3308], ["Cr", "2b", 0, 0.5, 0.5], ["Cr", "4i", 0, 0, 0.1665], ["Cr", "4j", 0.5, 0, 0.3338], ["Rh", "2c", 0.5, 0.5, 0]], "relaxed_in": "r²SCAN", "starting_structure": "a calculated one from the Alexandria database"}, "ground_state": {"method": "r²SCAN", "program": "dft", "energy_above_hull_meV_per_atom": 29}, "notes_on_the_results": {"notes": ["By their coarse meshes of k-points, the list's energies can be several meV off.", "The polarisation is averaged over about 0.1 eV, and is negative since it favours the minority spin.", "Spins are opposed in all of the Cr3–V2 pairs at 2.52 Å and in all of the Cr2–V1 pairs at 2.52 Å.", "This is the lowest state found from 90 collinear starts. The list's distances and energies, per V or Cr atom, are from rougher runs with fewer k-points, on the structure relaxed from parallel spins. Some spins of a parallel start turned over by themselves, so there is no relaxed parallel state to compare with."]}}